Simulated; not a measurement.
{"formula": "Co2Sb3Te", "space_group": "Pm", "property": "Mössbauer parameters", "of": {"nucleus": "121Sb"}, "method": {"name": "r²SCAN", "program": "dft", "known_error": "In our tests its isomer shifts missed 16 measured ones by 0.5 mm/s on average, and its quadrupole couplings missed 83 measured ones of various elements, three of them Sb's, by 10% in the median."}, "notes": ["The parameters are for atoms at rest. Velocities are for the γ ray of 37.13 keV. The coupling is eQVzz, for the ground level's tabulated quadrupole moment Q of −543 mb (Stone, IAEA, INDC(NDS)-0833, 2021). A site's number counts its element's sites in the structure's order.", "The isomer shift is against InSb, from the density at the nucleus by a straight line that is fitted to the measured shifts of 16 sites. In our tests that line put InSb itself at +0.47 mm/s, and not at zero. How well it ranks similar crystals hasn't been tested.", "Spin–orbit coupling is left out, which can move the gradients at and beside Sb and Te. In our tests it moved some heavy elements' by next to nothing, and Bi's in Bi₂Se₃ by over half.", "The remaining notes are on the crystal's structure and ground state.", "r²SCAN puts the magnetic metals Cr, Fe and Co too low in energy beside many of their compounds, so this crystal's energy above the hull may be too high."], "values": {"sites": {"Sb1": {"isomer_shift_mm_per_s": -0.3, "quadrupole_coupling_mm_per_s": 6.5, "Vzz_1e21_V_per_m2": -14.8, "asymmetry": 0.23, "Vzz_axis": "towards a neighbouring Co"}, "Sb2": {"isomer_shift_mm_per_s": -0.38, "quadrupole_coupling_mm_per_s": 6.75, "Vzz_1e21_V_per_m2": -15.4, "asymmetry": 0.16, "Vzz_axis": "towards a neighbouring Co"}, "Sb3": {"isomer_shift_mm_per_s": -0.54, "quadrupole_coupling_mm_per_s": -12.42, "Vzz_1e21_V_per_m2": 28.3, "asymmetry": 0.49, "Vzz_axis": "at 79° to its shortest bond (to Co)"}}, "mean_isomer_shift_mm_per_s": -0.4}, "structure": {"cell": {"a": 5.341, "b": 3.672, "c": 6.284, "beta": 90.59}, "sites": [["Co", "1a", 0, 0, 0], ["Co", "1b", 0.4959, 0.5, 0.4974], ["Sb", "1a", 0.2087, 0, 0.6397], ["Sb", "1a", 0.7869, 0, 0.358], ["Sb", "1b", 0.719, 0.5, 0.8531], ["Te", "1b", 0.2887, 0.5, 0.1357]], "relaxed_in": "r²SCAN", "starting_structure": "a guess, made by putting other elements into another crystal's structure, and relaxing or resizing it with learned potentials"}, "ground_state": {"method": "r²SCAN", "program": "dft", "energy_above_hull_meV_per_atom": 18, "magnetic_order": "none"}, "notes_on_the_results": {"notes": ["By Löwdin's projections, Sb1's valence shell holds 1.71 s and 3.37 p electrons, of which the p orbital along the axis of Vzz holds 1.21 electrons, and the two across it 1.08 each on average; Sb2's valence shell holds 1.72 s and 3.36 p electrons, of which the p orbital along the axis of Vzz holds 1.21 electrons, and the two across it 1.07 each on average; Sb3's valence shell holds 1.73 s and 3.29 p electrons, of which the p orbital along the axis of Vzz holds 0.93 electrons, and the two across it 1.18 each on average. These counts move charge from anions to cations, so they compare only between sites with like neighbours, and to about 0.03 electron. In our tests such counts followed large changes of a gradient, but not always those of about 10%. In a few test crystals an s electron was worth about −19 mm/s of shift, and a p electron +1."]}, "run_times": {"this_property": ["r²SCAN single point with electric field gradients, 2 runs (6 atoms): 31 s (1,440 k-points) and 64 s (3,168 k-points) on 16 vCPUs (AMD EPYC).", "r²SCAN single point (6 atoms, 700 k-points): 74 s on 4 vCPUs (AMD EPYC).", "Together these used 30 vCPU-minutes."]}}